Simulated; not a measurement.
{"formula": "NiV2Se5", "space_group": "Cmcm", "property": "electric field gradients and quadrupole couplings", "method": {"name": "r²SCAN+rVV10", "program": "our DFT code", "known_error": "In our tests on 74 crystals, none a known magnet or with a U, 83 quadrupole couplings lay typically 10% from the measured ones, but small ones can be far off, and in four salts with nearly degenerate d orbitals Fe's Mössbauer splittings were mostly 1.6 to 3 times too large."}, "notes": ["The gradients are for atoms at rest. Vzz is the tensor's principal value of largest size. A coupling is the size of eQVzz/h, for the isotope's tabulated quadrupole moment Q (Stone, IAEA, INDC(NDS)-0833, 2021). A site's number counts its element's sites in the structure's order.", "The gradient at Ni is less sure than the known error says. In our repeats of gradients over 0.3 × 10²¹ V/m² that passed our other checks, our DFT code's and VASP's sizes differed by over a quarter at 17 of 48 sites of Ni and 12 of 44 of Ir, against 4% of all others.", "The gradients are those of the magnetic state, whose order, uneven filling of the orbitals or slight distortion can give a site a gradient or an asymmetry that the structure's symmetry forbids. Where it makes a site's atoms differ, the largest is given. An NQR line leaves out the hyperfine field of that order, which would split it.", "The remaining notes are on the crystal's structure and ground state.", "Without a U, r²SCAN+rVV10 can turn an insulating sulfide or selenide with moments into a metal, as r²SCAN did GaV₄S₈ in our tests, though most such metals had no gap in HSE06 either.", "r²SCAN+rVV10 can give a metal moments that are too large, or that the real one lacks, and can choose the wrong order."], "caution": "Some of these results are doubtful; see the notes after them.", "structure": {"cell": {"a": 3.337, "b": 12.691, "c": 15.289}, "sites": [["Ni", "4c", 0, 0.199, 0.25], ["V", "8f", 0, 0.2792, 0.6101], ["Se", "4c", 0, 0.8239, 0.25], ["Se", "8f", 0, 0.083, 0.1362], ["Se", "8f", 0, 0.349, 0.0468]], "relaxed_in": "r²SCAN+rVV10", "starting_structure": "a guess, made by putting other elements into another crystal's structure, and relaxing or resizing it with learned potentials"}, "values": {"sites": {"Ni": {"Vzz_1e21_V_per_m2": -2.57, "asymmetry": 0.34, "isotope": "61Ni", "quadrupole_coupling_size_MHz": 10.1, "highest_NQR_line_MHz": 5.14}, "V": {"Vzz_1e21_V_per_m2": -2.2, "asymmetry": 0.5, "Vzz_axis": "at 48° to its shortest bond (to Se)", "isotope": "51V", "quadrupole_coupling_size_MHz": 2.76, "highest_NQR_line_MHz": 0.576}, "Se1": {"Vzz_1e21_V_per_m2": 12.5, "asymmetry": 0.3}, "Se2": {"Vzz_1e21_V_per_m2": -12.8, "asymmetry": 0.72}, "Se3": {"Vzz_1e21_V_per_m2": 10.4, "asymmetry": 0.78}}}, "ground_state": {"method": "r²SCAN+rVV10", "program": "our DFT code", "energy_above_hull_meV_per_atom": 72, "magnetic_order": "antiferromagnetic"}, "notes_on_the_results": {"notes": ["By Löwdin's projections, V's d orbitals hold 3.81 electrons, and dxy + dx²−y² − (dxz + dyz)/2 − dz² is −0.07, with z along the axis of Vzz. These counts move charge from anions to cations, so they compare only between sites with like neighbours, and to about 0.03 electron. A positive imbalance makes Vzz more positive, but uneven p orbitals, which aren't counted, often outweigh it.", "At Ni, Se1, Se2 and Se3, a coarser mesh of k-points may change the gradient by up to a quarter, or by 0.04 × 10²¹ V/m² where it is small."]}, "run_times": {"this_property": ["Our DFT code, r²SCAN+rVV10 single point with electric field gradients, 2 runs (16 atoms, spin-polarised): 1.8 min (324 k-points) and 4.2 min (720 k-points) on 16 vCPUs (AMD EPYC).", "Our DFT code, r²SCAN+rVV10 single point (16 atoms, 324 k-points, spin-polarised): 2.8 min on 16 vCPUs (AMD EPYC).", "Together these used 2.4 vCPU-hours."]}}